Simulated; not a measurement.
{"formula": "TiS2", "space_group": "P6_3mc", "property": "electric field gradients and quadrupole couplings", "method": {"name": "r²SCAN+rVV10", "program": "dft", "known_error": "In our tests on 74 crystals, 83 quadrupole couplings of various elements lay typically 10% from the measured ones, and within 25% four times in five, though small ones can be far off."}, "notes": ["The gradients are for atoms at rest. Vzz is the tensor's principal value of largest size. A coupling is the size of eQVzz/h, for the isotope's tabulated quadrupole moment Q (Stone, IAEA, INDC(NDS)-0833, 2021). A site's number counts its element's sites in the structure's order."], "caution": "The crystal's structure or ground state is in some doubt; see the notes after the results.", "values": {"sites": {"Ti": {"Vzz_1e21_V_per_m2": -1.72, "asymmetry": 0.0, "Vzz_axis": "along c", "isotope": "49Ti", "quadrupole_coupling_size_MHz": 10.3, "highest_NQR_line_MHz": 2.2}, "S1": {"Vzz_1e21_V_per_m2": -1.36, "asymmetry": 0.0, "isotope": "33S", "quadrupole_coupling_size_MHz": 2.29, "highest_NQR_line_MHz": 1.14}, "S2": {"Vzz_1e21_V_per_m2": -1.35, "asymmetry": 0.0, "isotope": "33S", "quadrupole_coupling_size_MHz": 2.27, "highest_NQR_line_MHz": 1.13}}}, "structure": {"cell": {"a": 3.411, "c": 11.697}, "sites": [["Ti", "2b", "1/3", "2/3", 0], ["S", "2a", 0, 0, 0.1205], ["S", "2b", "1/3", "2/3", 0.3801]], "relaxed_in": "r²SCAN+rVV10", "starting_structure": "a calculated one from the Open Quantum Materials Database"}, "ground_state": {"method": "r²SCAN+rVV10", "program": "dft", "energy_above_hull_meV_per_atom": 6, "magnetic_order": "none"}, "notes_on_the_results": {"notes": ["The remaining notes are on the crystal's structure and ground state.", "The crystal lies 6 meV per atom above another structure of this formula, one from the Materials Project in space group P-3m1.", "In r²SCAN+rVV10, a gap as narrow as this crystal's is often half the real one, or less."]}, "run_times": {"this_property": ["r²SCAN+rVV10 single point with electric field gradients (6 atoms, 484 k-points): 11 s on 4 vCPUs (AMD EPYC)."]}}